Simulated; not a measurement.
{"formula": "Tl2CdSnSe4", "space_group": "I-42m", "property": "the band gap in LAK, TASK, mTASK or HLE17, semilocal stand-ins for a hybrid", "method": {"name": "a meta-GGA made for gaps, starting from the crystal as relaxed in r²SCAN+rVV10", "program": "VASP 6.6.1", "settings": {"functional": "LAK"}, "run_in": "LAK", "in_general": "Each meta-GGA is self-consistent on the ground state's structure and magnetic order, without spin–orbit coupling. Against measured gaps, our mean signed errors for s–p semiconductors and for insulators over 4.5 eV were: TASK +0.1 and −0.5 eV, mTASK +0.4 and +0.5, LAK −0.2 and −2.4, HLE17 −0.3 and −1.7, and r²SCAN −0.6 and −2.5. All were low for oxides with empty d shells, and TASK averaged −0.7 in oxides and fluorides. VASP gives the levels, and our own scripts find the band edges. Any check in GPAW calls Libxc through a wrapper of our own for LAK and HLE17, and makes some of its PAW files afresh."}, "structure": {"cell": {"a": 8.045, "c": 6.885}, "sites": [["Tl", "4c", 0, 0.5, 0], ["Cd", "2a", 0, 0, 0], ["Sn", "2b", 0, 0, 0.5], ["Se", "8i", 0.1739, 0.1739, 0.2655]], "relaxed_in": "r²SCAN+rVV10", "starting_structure": "a calculated one, made by putting other elements into a structure from the Materials Project or the Crystallography Open Database and relaxing it with the learned potential PET-OMat"}, "values": {"band_gap_in_LAK_in_eV": 1.28, "excess_of_the_least_direct_gap_over_the_band_gap_in_LAK_in_eV": 0}, "notes_on_the_results": {"notes": ["Band gap in LAK, by VASP, on the structure that r²SCAN+rVV10 gave: 1.28 eV, direct, at the zone-boundary point k = (1, 0, 0). Here k is in the reciprocal axes of the conventional cell.", "Band gap in r²SCAN+rVV10 itself, by our DFT code in the ground state: 0.92 eV, direct, at the zone-boundary point k = (1, 0, 0)."]}, "run_times": {"this_calculation": ["VASP, LAK ground state and band-edge search (8 atoms, 5×5×5 k-mesh): 3.0 min on 16 vCPUs (AMD EPYC)."]}}